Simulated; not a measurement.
{"formula": "TlUCl4", "space_group": "C2/c", "property": "Bader charges", "method": {"name": "r²SCAN+U (U = 1 eV on uranium), with Bader's analysis of the density", "program": "our DFT code", "known_error": "In our tests on over 100 crystals, our DFT code's and VASP's mean charges of an element differed by 0.01 e in the median, and by about 0.3 e at most, in perchlorates, where our DFT code's match a calculation with all the electrons."}, "notes": ["A Bader charge is not an oxidation state: in a salt it's usually smaller, and in an alloy it also counts how the atoms share the space.", "Our own script averages the atoms' charges, and gives any maximum of the density on a bond between two like atoms of a non-metal or metalloid to those atoms.", "The values leave out spin–orbit coupling.", "The remaining notes are on the crystal's structure and ground state.", "The ground state's moments on uranium are the spins alone, without the orbital moments that spin–orbit coupling brings. The real moments on uranium, and their order, may be quite different, or they may vanish.", "The ground state's two gaps alone don't show whether spin–orbit coupling has inverted the bands.", "In our tests on UO₂, CeO₂ and CeF₃, the gap in r²SCAN+U was about 1 to 3 eV too narrow (against the measured gaps in Chen and Kaltsoyannis, J. Phys. Chem. C 126, 11426, 2022; Lukens et al., Chemical Science, 2023; and Itoh et al., Journal of Luminescence, 2009).", "r²SCAN+U can choose the wrong magnetic order, or give one to a crystal that really has none."], "caution": "The crystal's structure or ground state is in some doubt; see the notes after the results.", "structure": {"cell": {"a": 9.373, "b": 13.642, "c": 6.87, "beta": 122.33}, "sites": [["Tl", "4e", 0, 0.1387, 0.25], ["U", "4e", 0, 0.5033, 0.25], ["Cl", "8f", 0.0908, 0.3397, 0.5601], ["Cl", "8f", 0.2218, 0.0532, 0.7916]], "relaxed_in": "r²SCAN+U (U = 1 eV on uranium)", "starting_structure": "a calculated one from the Alexandria database"}, "values": {"mean_charges_e": {"Tl": 0.8, "U": 2.05, "Cl": -0.71}, "mean_basin_volumes_Å3": {"Tl": 31.8, "U": 20.1, "Cl": 30.8}}, "ground_state": {"method": "r²SCAN+U", "program": "our DFT code", "energy_above_hull_meV_per_atom": 99, "magnetic_order": "ferromagnetic", "kind_of_order_is_decided_in_this_method": false}, "notes_on_the_results": {"notes": ["The basins leave out 6% of the cell, where the density is under 0.001 electrons per bohr³.", "The remaining notes are on the crystal's structure and ground state.", "The magnetic order is undecided, since the lowest states are too close to rank with confidence."]}, "run_times": {"this_property": ["Our DFT code, r²SCAN+U single point with Bader charges (12 atoms, 128 k-points, spin-polarised): 89 s on 16 vCPUs (Intel Xeon)."]}}